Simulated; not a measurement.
{"formula": "Ba3Dy2O5Cl2", "space_group": "I4/mmm", "property": "band gap under pressure", "method": {"name": "r²SCAN, from cells of slightly less and more volume with the shape and atoms relaxed, at 0 K", "program": "our DFT code", "known_error": "In our tests of r²SCAN on nine mostly stiff crystals without moments, the gap's dE/d ln V was on average 1.0 eV from the measured one and its dE/dP 7 meV per GPa, though a soft crystal's error per GPa can be many times that; none of those tests used our PAW files with 4f in the core."}, "notes": ["With 4f held in the core, the band edges are those of the other electrons, and the real crystal may have a 4f level between them.", "The remaining notes are on the crystal's structure and ground state.", "Dy is calculated as trivalent, with its 4f electrons held in the core, so their moment and levels are left out. Its PAW file is pslibrary's, regenerated with an added f projector that was set by agreement with VASP.", "The gap in r²SCAN is usually too narrow, but the 4f levels that are left out, above all Pr's and Tb's, can really lie inside a wide gap, and make the real one narrower still."], "structure": {"cell": {"a": 4.423, "c": 24.914}, "sites": [["Ba", "2a", 0, 0, 0], ["Ba", "4e", 0, 0, 0.1617], ["Dy", "4e", 0, 0, 0.4146], ["O", "2b", 0, 0, 0.5], ["O", "8g", 0, 0.5, 0.0968], ["Cl", "4e", 0, 0, 0.2948]], "relaxed_in": "r²SCAN", "starting_structure": "a calculated one from the Open Quantum Materials Database"}, "values": {"gap_slope_with_pressure_meV_per_GPa": -18.8, "gap_slope_with_log_volume_eV": 1.33, "least_direct_gap_slope_with_log_volume_eV": 1.27, "hydrostatic_bulk_modulus_GPa": 70.5}, "ground_state": {"method": "r²SCAN", "program": "our DFT code", "energy_above_hull_meV_per_atom": 0, "band_gap_eV": 4.1, "magnetic_order_without_4f_moments": "none"}, "notes_on_the_results": {"notes": ["With 2% less and more volume (steps of 0.02 in ln V), and the shape and atoms relaxed, the pressure changes by +1.52 and −1.30 GPa, which is a bulk modulus of 70.5 GPa. Each 1% of volume changes a by 0.24% and c by 0.52%.", "The r²SCAN gap changes by −24 meV when squeezed and by +29 meV when stretched, so dE/d ln V is 1.33 eV and dE/dP is −18.8 meV per GPa.", "The least direct gap changes by −23 meV when squeezed and by +28 meV when stretched, so its dE/d ln V is 1.27 eV and its dE/dP is −18.1 meV per GPa."]}, "run_times": {"this_property": ["Our DFT code, r²SCAN relaxation in a fixed cell, 7 runs (12 atoms, 144 k-points): from 8 s (2 steps) to 16 s (5 steps) on 16 vCPUs (AMD EPYC), summing to 78 s.", "Our DFT code, r²SCAN single point with band energies, 3 runs (12 atoms, 49 k-points, bands at 26 k-points): 11 s each on 4 vCPUs (AMD EPYC), summing to 33 s.", "Together these used 23 vCPU-minutes."]}}